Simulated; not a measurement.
{"formula": "KCuF3", "space_group": "I4/mcm", "property": "the optical frequencies, with the atoms that move in each", "method": {"name": "lattice dynamics at Γ, starting from the crystal as relaxed in r²SCANh", "program": "our DFT code", "as_run": ["Our DFT code calculated the vibrations at Γ from displacements in r²SCANh, for the relaxed crystal, in its magnetic order. The force constants come from a coarser k-mesh than usual, on which soft polar vibrations come out too soft."], "in_general": "The harmonic frequencies at the zone centre of the primitive cell are calculated in the ground state's own method and magnetic order, for a metal or an insulator. They leave out the longitudinal shift, anharmonicity and the rest of the zone, so they can't show that a crystal is stable. Against 15 or more crystals' measurements, r²SCAN's and HSE06's highest frequency was typically 2 or 3% off, more if soft. Our DFT code gives the force constants, or VASP the forces on displaced atoms, from which our own scripts take them. The scripts impose the crystal's symmetry and the acoustic sum rule, and find the modes."}, "notes": ["Our DFT code calculated the vibrations at Γ from displacements in r²SCANh, for the relaxed crystal, in its magnetic order. The force constants come from a coarser k-mesh than usual, on which soft polar vibrations come out too soft."], "caution": "Some of these results are doubtful; see the notes after them.", "values": {"lowest_optical_vibration_at_Γ_in_cm⁻¹": null, "highest_vibration_at_Γ_without_the_longitudinal_shift_in_cm⁻¹": null}, "structure": {"cell": {"a": 5.831, "c": 7.803}, "sites": [["K", "4a", 0, 0, 0.25], ["Cu", "4d", 0, 0.5, 0], ["F", "4b", 0, 0.5, 0.25], ["F", "8h", 0.2274, 0.7274, 0]], "relaxed_in": "r²SCANh", "starting_structure": "a measured one from the Crystallography Open Database"}, "notes_on_the_results": {"notes": ["This tool's values are printed only as calculated, and are too unsure to count as results. It has a soft vibration that may be polar, which may need a finer k-mesh than is used for a cell of this size.", "Optical vibrations at Γ in cm⁻¹, each with the element that has the largest share of its kinetic energy: 47 (×2, 99% F), 74 (100% F), 125 (×2, 73% K), 126 (×2, 98% K), 128 (75% K), 137 (100% K), 160 (×2, 67% F), 184 (91% F), 197 (×2, 55% Cu), 215 (100% F), 238 (70% F), 241 (×2, 66% F), 253 (×2, 100% F), 260 (100% F), 295 (91% Cu), 388 (100% F), 490 (85% F), 502 (×2, 69% F), 545 (100% F). In a polar crystal these are the transverse frequencies.", "Each element's frequency in cm⁻¹, if one of its atoms moved in every primitive cell, all in step, with the other atoms held, as a root mean square over sites and directions: K 120, Cu 256 and F 287. The root mean square of all the frequencies at Γ, with the three acoustic ones as zero, is 256 cm⁻¹."]}, "run_times": {"this_calculation": ["Our DFT code, r²SCANh finite-difference Γ-point phonons with their ground state (20 atoms, 3×3×3 k-mesh, spin-polarised): 14 min on 32 vCPUs (AMD EPYC)."]}}